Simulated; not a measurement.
{"material": "CuAu(101) on CaMoO₄(001) (scheelite structure)", "family": "metal films on oxides and halides", "design": {"metal": "CuAu(101)", "substrate": "CaMoO4(001)"}, "interface": "CuAu(101) on CaMoO₄(001) (scheelite structure)", "metal_structure": "L1₀", "model": "A clean film on a clean face, at 0 K. It is strained to a common cell with at least six of its atoms to a layer, and never to a smaller one or a multiple of that, even where the two lattices match, so it usually meets the face at many different sites. The work of adhesion is the work to part them, or twice the metal's surface energy if that is less. The contact angle follows from it by the Young–Dupré equation.", "method": "r²SCAN+rVV10 with PAW at 450 eV, in the DFT code. The learned potential PET-MAD searched for the face's reconstruction and the film's placing, and DFT relaxed the lowest that it found, with the ceramic's lower half held and the film's outer layers rigid. There is no dipole correction. Each material's crystal and surface energy, and an insulator's band edges, were calculated once beforehand, and aren't among this design's timed runs.", "check_against_measurements": {"summary": "The work of adhesion was compared with published wetting, mostly read at second hand (Harding 1970, Ogino 1973, Li 1992, Gladkikh 2015, and others). Nearly all is of liquid drops, whose works were divided by 0.78, the median ratio of the liquids' measured tensions to the calculated surface energies. On 46 pairs, changes were 0.73 J/m² off, against 0.84 for predicting none, but changes of substrate alone were no better than predicting none, and Fe, Co and Ni on silica came out about 1 J/m² too low. So the least change is supported only for a change of metal. A single contact angle, fitted to all pairs, does better, at 0.60. Pairs that reacted in the laboratory were left out, though some are allowed here, such as Ti on MgO. The angle was not scored, and the height and the barrier are unchecked. Three pairs that were found later, on Y₂O₃ and BaTiO₃, were missed by 0.4 to 0.6 J/m², and leave those figures nearly as they are. Only 16 of the listed crystals were compared, so the rest are unchecked, as are films of Sb, Bi and compounds.", "properties": {"work of adhesion": {"bar": "missed, with an error in a change of 0.73 J/m² where at most 0.45 was allowed, and 73% of signs right where 80% were needed", "least_change_taken_as_resolved": "0.8 J/m²"}}, "failed": {"a work of adhesion's change between two substrates": "an error in a change of 0.68 J/m², against a bar of 0.45 and 0.60 for predicting no change"}}, "warnings": ["A barrier below about 1 eV may be no barrier at all, since r²SCAN's Fermi level stops near its own conduction edge, which lies up to 0.8 eV below HSE06's.", "There is no Hubbard U, and no spin unless the metal is a magnet, so electrons that pass to the oxide's cations are poorly described.", "The film is perfectly ordered, and none of its elements is let gather at a face. Its contact angle is only formal."], "work_of_adhesion_J_per_m2": 0.5, "work_to_part_J_per_m2": 0.5, "work_to_part_before_sides_relax_J_per_m2": 0.61, "work_to_part_by_PET_MAD_J_per_m2": 0.23, "given_back_as_sides_relax_J_per_m2": {"film": 0.06, "ceramic": 0.05}, "contact_angle_degrees": 130, "metal_surface_energy_J_per_m2": 1.41, "ceramic_surface_energy_mean_of_both_faces_J_per_m2": 0.72, "first_layer_above_highest_ceramic_atom_angstrom": 2.37, "first_layer_to_nearest_ceramic_atom": {"Au–O": {"least_angstrom": 2.69, "mean_angstrom": 3.08, "film_atoms": 11, "film_atoms_near_the_least": 6, "near_means_within_angstrom": 0.35}, "Au–Ca": {"least_angstrom": 3.55, "mean_angstrom": 4.04, "film_atoms": 11, "film_atoms_near_the_least": 6, "near_means_within_angstrom": 0.35}, "Au–Mo": {"least_angstrom": 3.68, "mean_angstrom": 4.15, "film_atoms": 11, "film_atoms_near_the_least": 4, "near_means_within_angstrom": 0.35}, "Cu–O": {"least_angstrom": 2.13, "mean_angstrom": 2.89, "film_atoms": 11, "film_atoms_near_the_least": 4, "near_means_within_angstrom": 0.35}, "Cu–Ca": {"least_angstrom": 3.61, "mean_angstrom": 3.96, "film_atoms": 11, "film_atoms_near_the_least": 6, "near_means_within_angstrom": 0.35}, "Cu–Mo": {"least_angstrom": 3.49, "mean_angstrom": 4.03, "film_atoms": 11, "film_atoms_near_the_least": 5, "near_means_within_angstrom": 0.35}}, "in_the_top_angstrom_of_a_cell_of_the_bare_face": "2 O and 1 Mo", "area_angstrom2": 135.3, "film_principal_strains": [-0.0123, -0.0351], "angle_as_laid_between_film_shortest_in_plane_bond_and_face_shortest_repeat_degrees": 0.0, "k_mesh": [5, 1, 1], "electron_barrier_with_HSE06_edges_eV": 0.85, "ceramic_HSE06_gap_on_its_mesh_eV": 4.86, "barrier_range_over_the_middle_atoms_eV": 0.26, "barrier_definition": "The bulk's HSE06 conduction edge, lined up on the electrostatic potential at the slab's middle atoms, less the slab's r²SCAN+rVV10 Fermi level. The range is the span of those atoms' line-ups. That span is between single sites of a thin, relaxed slab, and isn't the mean's error. In 173 test designs the innermost atoms alone moved the mean by at most about 0.25 eV.", "bulk_HSE06_and_r2SCAN_edges_seconds_on_16_CPUs": 61, "crystals": ["CaMoO₄ is indexed in I41/a, with a = 5.202 Å, c = 11.306 Å, as DFT relaxed it. It started from the Crystallography Open Database's entry 1570754, which PET-MAD relaxed first.", "CuAu is indexed in P4/mmm, with a = 2.845 Å, c = 3.533 Å, as DFT relaxed it. It started from the Crystallography Open Database's entry 9004223, which PET-MAD relaxed first."], "structure_relaxed_by_PET_MAD": {"cell_angstrom": [[5.202, 0.0, 0.0], [0.0, 26.01, 0.0], [0.0, 0.0, 30.715]], "elements": ["O", "O", "O", "O", "O", "O", "O", "O", "O", "O", "Ca", "Ca", "Ca", "Ca", "Ca", "Mo", "Mo", "Mo", "Mo", "Mo", "O", "O", "O", "O", "O", "O", "O", "O", "O", "O", "O", "O", "O", "O", "O", "O", "O", "O", "O", "O", "Ca", "Ca", "Ca", "Ca", "Ca", "Mo", "Mo", "Mo", "Mo", "Mo", "O", "O", "O", "O", "O", "O", "O", "O", "O", "O", "O", "O", "O", "O", "O", "O", "O", "O", "O", "O", "Ca", "Ca", "Ca", "Ca", "Ca", "Mo", "Mo", "Mo", "Mo", "Mo", "O", "O", "O", "O", "O", "O", "O", "O", "O", "O", "O", "O", "O", "O", "O", "O", "O", "O", "O", "O", "Ca", "Ca", "Ca", "Ca", "Ca", "Mo", "Mo", "Mo", "Mo", "Mo", "O", "O", "O", "O", "O", "O", "O", "O", "O", "O", "Cu", "Cu", "Cu", "Cu", "Cu", "Cu", "Cu", "Cu", "Cu", "Cu", "Cu", "Au", "Au", "Au", "Au", "Au", "Au", "Au", "Au", "Au", "Au", "Au", "Cu", "Cu", "Cu", "Cu", "Cu", "Cu", "Cu", "Cu", "Cu", "Cu", "Cu", "Au", "Au", "Au", "Au", "Au", "Au", "Au", "Au", "Au", "Au", "Au", "Cu", "Cu", "Cu", "Cu", "Cu", "Cu", "Cu", "Cu", "Cu", "Cu", "Cu", "Au", "Au", "Au", "Au", "Au", "Au", "Au", "Au", "Au", "Au", "Au", "Cu", "Cu", "Cu", "Cu", "Cu", "Cu", "Cu", "Cu", "Cu", "Cu", "Cu", "Au", "Au", "Au", "Au", "Au", "Au", "Au", "Au", "Au", "Au", "Au"], "positions_angstrom": [[0.867, 3.76, 5.501], [0.867, 8.962, 5.501], [0.867, 14.164, 5.501], [0.867, 19.366, 5.501], [0.867, 24.568, 5.501], [4.338, 1.443, 5.5], [4.338, 6.645, 5.5], [4.338, 11.847, 5.5], [4.338, 17.049, 5.5], [4.338, 22.251, 5.5], [2.602, -0.0, 6.517], [2.602, 5.202, 6.517], [2.602, 10.404, 6.517], [2.602, 15.606, 6.517], [2.602, 20.808, 6.517], [0.002, 2.601, 6.484], [0.002, 7.803, 6.484], [0.002, 13.005, 6.484], [0.002, 18.207, 6.484], [0.002, 23.409, 6.484], [3.912, 3.489, 7.385], [3.912, 8.691, 7.385], [3.912, 13.893, 7.385], [3.912, 19.095, 7.385], [3.912, 24.297, 7.385], [1.293, 1.712, 7.385], [1.293, 6.914, 7.385], [1.293, 12.116, 7.385], [1.293, 17.318, 7.385], [1.293, 22.52, 7.385], [1.252, 4.361, 8.304], [1.252, 9.563, 8.304], [1.252, 14.765, 8.304], [1.252, 19.967, 8.304], [1.252, 25.169, 8.304], [3.952, 0.84, 8.304], [3.952, 6.042, 8.304], [3.952, 11.244, 8.304], [3.952, 16.446, 8.304], [3.952, 21.648, 8.304], [2.602, 2.601, 9.239], [2.602, 7.803, 9.239], [2.602, 13.005, 9.239], [2.602, 18.207, 9.239], [2.602, 23.409, 9.239], [0.001, 26.01, 9.254], [0.001, 5.202, 9.254], [0.001, 10.404, 9.254], [0.001, 15.606, 9.254], [0.001, 20.808, 9.254], [4.408, 3.94, 10.218], [4.408, 9.142, 10.218], [4.408, 14.344, 10.218], [4.408, 19.546, 10.218], [4.408, 24.748, 10.218], [0.794, 1.262, 10.218], [0.794, 6.464, 10.218], [0.794, 11.666, 10.218], [0.794, 16.868, 10.218], [0.794, 22.07, 10.218], [3.411, 1.252, 11.15], [3.386, 6.435, 11.231], [3.404, 11.647, 11.153], [3.404, 16.883, 11.179], [3.396, 22.058, 11.219], [1.802, 3.952, 11.211], [1.799, 9.127, 11.183], [1.797, 14.362, 11.148], [1.814, 19.576, 11.229], [1.789, 24.755, 11.149], [-0.014, 2.608, 12.08], [-0.011, 7.784, 12.103], [-0.001, 13.002, 12.068], [0.005, 18.222, 12.101], [0.007, 23.396, 12.082], [2.6, 26.008, 12.095], [2.582, 5.193, 12.197], [2.614, 10.39, 12.115], [2.589, 15.618, 12.109], [2.612, 20.815, 12.201], [3.808, 4.316, 13.168], [3.842, 9.532, 13.09], [3.841, 14.792, 13.079], [3.876, 19.983, 13.158], [3.836, 25.148, 13.06], [1.363, 0.858, 13.061], [1.315, 6.022, 13.155], [1.362, 11.214, 13.088], [1.361, 16.477, 13.084], [1.382, 21.689, 13.172], [1.262, 3.45, 14.054], [1.252, 8.601, 14.099], [1.29, 13.881, 13.958], [1.343, 19.138, 14.044], [1.299, 24.28, 14.006], [3.897, 1.728, 14.01], [3.844, 6.865, 14.052], [3.915, 12.126, 13.965], [3.947, 17.407, 14.096], [3.924, 22.552, 14.066], [5.195, 26.006, 14.831], [5.155, 5.143, 14.964], [5.197, 10.407, 14.872], [5.203, 15.599, 14.862], [5.234, 20.853, 14.97], [2.558, 2.534, 14.885], [2.56, 7.729, 14.949], [2.602, 13.008, 14.82], [2.63, 18.274, 14.94], [2.628, 23.471, 14.893], [1.73, 1.3, 15.816], [1.759, 6.529, 16.029], [1.775, 11.835, 15.836], [1.76, 17.067, 15.866], [1.826, 22.366, 16.051], [3.341, 3.643, 16.048], [3.433, 8.93, 15.881], [3.431, 14.19, 15.823], [3.413, 19.474, 16.031], [3.459, 24.704, 15.822], [4.845, 17.685, 18.472], [6.302, 41.345, 18.483], [3.426, 19.996, 18.068], [5.836, 24.836, 18.466], [7.193, 22.441, 18.122], [4.489, 27.188, 18.467], [8.337, 29.576, 18.124], [5.47, 34.339, 18.478], [6.902, 32.017, 18.068], [4.012, 36.69, 18.487], [7.758, 39.018, 18.451], [6.007, 20.048, 18.405], [7.426, 17.68, 18.518], [4.606, 22.411, 18.4], [7.063, 27.194, 18.461], [8.452, 24.813, 18.472], [5.716, 29.6, 18.381], [4.314, 31.968, 18.414], [6.591, 36.658, 18.395], [8.079, 34.335, 18.519], [5.154, 39.014, 18.377], [3.713, 41.37, 18.399], [6.722, 18.9, 20.744], [8.162, 42.507, 20.73], [5.328, 21.246, 20.74], [7.686, 25.976, 20.726], [3.921, 23.595, 20.735], [6.271, 28.356, 20.724], [4.888, 30.693, 20.733], [7.189, 35.437, 20.724], [8.663, 33.046, 20.744], [5.77, 37.79, 20.698], [4.364, 40.15, 20.699], [4.109, 18.9, 20.692], [5.541, 42.522, 20.761], [7.924, 21.232, 20.482], [5.079, 25.963, 20.757], [6.519, 23.566, 20.665], [8.863, 28.366, 20.667], [7.49, 30.714, 20.486], [4.596, 35.407, 20.766], [6.061, 33.028, 20.694], [8.369, 37.783, 20.741], [6.957, 40.143, 20.741], [4.571, 17.528, 22.999], [5.99, 41.173, 22.999], [8.355, 19.892, 22.999], [5.517, 24.622, 22.999], [6.936, 22.257, 22.999], [4.098, 26.986, 22.999], [7.882, 29.351, 22.999], [5.044, 34.08, 22.999], [6.463, 31.715, 22.999], [8.828, 36.444, 22.999], [7.409, 38.809, 22.999], [5.754, 19.892, 22.999], [7.172, 17.528, 22.999], [4.335, 22.257, 22.999], [6.699, 26.986, 22.999], [8.118, 24.622, 22.999], [5.281, 29.351, 22.999], [9.064, 31.715, 22.999], [6.226, 36.444, 22.999], [7.645, 34.08, 22.999], [4.808, 38.809, 22.999], [8.591, 41.174, 22.999], [6.06, 18.458, 25.215], [7.478, 42.104, 25.215], [4.641, 20.823, 25.215], [7.006, 25.552, 25.215], [8.424, 23.187, 25.215], [5.587, 27.916, 25.215], [4.168, 30.281, 25.215], [6.533, 35.01, 25.215], [7.951, 32.646, 25.215], [5.114, 37.375, 25.215], [8.897, 39.739, 25.215], [8.661, 18.458, 25.215], [4.878, 42.104, 25.215], [7.242, 20.823, 25.215], [4.405, 25.552, 25.215], [5.823, 23.187, 25.215], [8.188, 27.916, 25.215], [6.769, 30.281, 25.215], [3.932, 35.01, 25.215], [5.35, 32.646, 25.215], [7.715, 37.375, 25.215], [6.296, 39.739, 25.215]]}, "structure_relaxed_by_DFT": {"cell_angstrom": [[5.202, 0.0, 0.0], [0.0, 26.01, 0.0], [0.0, 0.0, 30.715]], "elements": ["O", "O", "O", "O", "O", "O", "O", "O", "O", "O", "Ca", "Ca", "Ca", "Ca", "Ca", "Mo", "Mo", "Mo", "Mo", "Mo", "O", "O", "O", "O", "O", "O", "O", "O", "O", "O", "O", "O", "O", "O", "O", "O", "O", "O", "O", "O", "Ca", "Ca", "Ca", "Ca", "Ca", "Mo", "Mo", "Mo", "Mo", "Mo", "O", "O", "O", "O", "O", "O", "O", "O", "O", "O", "O", "O", "O", "O", "O", "O", "O", "O", "O", "O", "Ca", "Ca", "Ca", "Ca", "Ca", "Mo", "Mo", "Mo", "Mo", "Mo", "O", "O", "O", "O", "O", "O", "O", "O", "O", "O", "O", "O", "O", "O", "O", "O", "O", "O", "O", "O", "Ca", "Ca", "Ca", "Ca", "Ca", "Mo", "Mo", "Mo", "Mo", "Mo", "O", "O", "O", "O", "O", "O", "O", "O", "O", "O", "Cu", "Cu", "Cu", "Cu", "Cu", "Cu", "Cu", "Cu", "Cu", "Cu", "Cu", "Au", "Au", "Au", "Au", "Au", "Au", "Au", "Au", "Au", "Au", "Au", "Cu", "Cu", "Cu", "Cu", "Cu", "Cu", "Cu", "Cu", "Cu", "Cu", "Cu", "Au", "Au", "Au", "Au", "Au", "Au", "Au", "Au", "Au", "Au", "Au", "Cu", "Cu", "Cu", "Cu", "Cu", "Cu", "Cu", "Cu", "Cu", "Cu", "Cu", "Au", "Au", "Au", "Au", "Au", "Au", "Au", "Au", "Au", "Au", "Au", "Cu", "Cu", "Cu", "Cu", "Cu", "Cu", "Cu", "Cu", "Cu", "Cu", "Cu", "Au", "Au", "Au", "Au", "Au", "Au", "Au", "Au", "Au", "Au", "Au"], "positions_angstrom": [[0.867, 3.76, 5.501], [0.867, 8.962, 5.501], [0.867, 14.164, 5.501], [0.867, 19.366, 5.501], [0.867, 24.568, 5.501], [4.338, 1.443, 5.5], [4.338, 6.645, 5.5], [4.338, 11.847, 5.5], [4.338, 17.049, 5.5], [4.338, 22.251, 5.5], [2.602, -0.0, 6.517], [2.602, 5.202, 6.517], [2.602, 10.404, 6.517], [2.602, 15.606, 6.517], [2.602, 20.808, 6.517], [0.002, 2.601, 6.484], [0.002, 7.803, 6.484], [0.002, 13.005, 6.484], [0.002, 18.207, 6.484], [0.002, 23.409, 6.484], [3.912, 3.489, 7.385], [3.912, 8.691, 7.385], [3.912, 13.893, 7.385], [3.912, 19.095, 7.385], [3.912, 24.297, 7.385], [1.293, 1.712, 7.385], [1.293, 6.914, 7.385], [1.293, 12.116, 7.385], [1.293, 17.318, 7.385], [1.293, 22.52, 7.385], [1.252, 4.361, 8.304], [1.252, 9.563, 8.304], [1.252, 14.765, 8.304], [1.252, 19.967, 8.304], [1.252, 25.169, 8.304], [3.952, 0.84, 8.304], [3.952, 6.042, 8.304], [3.952, 11.244, 8.304], [3.952, 16.446, 8.304], [3.952, 21.648, 8.304], [2.602, 2.601, 9.239], [2.602, 7.803, 9.239], [2.602, 13.005, 9.239], [2.602, 18.207, 9.239], [2.602, 23.409, 9.239], [0.001, 26.01, 9.254], [0.001, 5.202, 9.254], [0.001, 10.404, 9.254], [0.001, 15.606, 9.254], [0.001, 20.808, 9.254], [4.408, 3.94, 10.218], [4.408, 9.142, 10.218], [4.408, 14.344, 10.218], [4.408, 19.546, 10.218], [4.408, 24.748, 10.218], [0.794, 1.262, 10.218], [0.794, 6.464, 10.218], [0.794, 11.666, 10.218], [0.794, 16.868, 10.218], [0.794, 22.07, 10.218], [3.411, 1.238, 11.104], [3.389, 6.425, 11.181], [3.407, 11.635, 11.105], [3.404, 16.866, 11.136], [3.397, 22.044, 11.172], [1.801, 3.966, 11.169], [1.799, 9.144, 11.144], [1.794, 14.373, 11.101], [1.811, 19.585, 11.18], [1.789, 24.77, 11.105], [-0.018, 2.615, 12.098], [-0.011, 7.786, 12.122], [0.001, 13.003, 12.072], [0.006, 18.227, 12.118], [0.011, 23.395, 12.1], [2.599, 26.01, 12.076], [2.581, 5.199, 12.174], [2.617, 10.395, 12.098], [2.585, 15.615, 12.089], [2.612, 20.813, 12.176], [3.798, 4.312, 13.139], [3.842, 9.532, 13.061], [3.836, 14.779, 13.042], [3.876, 19.972, 13.117], [3.833, 25.138, 13.024], [1.362, 0.87, 13.022], [1.314, 6.036, 13.113], [1.368, 11.234, 13.052], [1.362, 16.483, 13.051], [1.391, 21.697, 13.138], [1.244, 3.476, 13.984], [1.26, 8.639, 14.023], [1.286, 13.902, 13.879], [1.341, 19.156, 13.959], [1.301, 24.306, 13.928], [3.892, 1.704, 13.924], [3.849, 6.853, 13.961], [3.921, 12.113, 13.878], [3.941, 17.377, 14.016], [3.942, 22.529, 13.988], [5.196, 26.01, 14.828], [5.146, 5.148, 14.99], [5.203, 10.415, 14.895], [5.206, 15.605, 14.878], [5.244, 20.857, 14.993], [2.553, 2.541, 14.8], [2.568, 7.738, 14.869], [2.607, 13.012, 14.734], [2.626, 18.27, 14.86], [2.636, 23.465, 14.808], [1.727, 1.322, 15.739], [1.761, 6.556, 15.935], [1.794, 11.847, 15.752], [1.74, 17.092, 15.792], [1.838, 22.378, 15.962], [3.34, 3.632, 15.958], [3.461, 8.908, 15.809], [3.426, 14.186, 15.737], [3.42, 19.448, 15.938], [3.469, 24.68, 15.746], [4.889, 17.702, 18.369], [6.33, 41.356, 18.394], [3.454, 20.026, 18.038], [5.854, 24.828, 18.402], [7.21, 22.453, 18.084], [4.501, 27.205, 18.4], [8.338, 29.581, 18.08], [5.45, 34.331, 18.371], [6.891, 32.002, 18.039], [4.011, 36.69, 18.4], [7.771, 39.024, 18.391], [6.039, 20.066, 18.36], [7.473, 17.706, 18.492], [4.619, 22.42, 18.354], [7.079, 27.201, 18.425], [8.471, 24.827, 18.431], [5.725, 29.605, 18.348], [4.306, 31.961, 18.367], [6.592, 36.654, 18.354], [8.062, 34.323, 18.495], [5.168, 39.021, 18.317], [3.741, 41.386, 18.362], [6.765, 18.938, 20.694], [8.22, 42.528, 20.687], [5.379, 21.274, 20.687], [7.742, 26.004, 20.683], [3.986, 23.617, 20.678], [6.316, 28.389, 20.675], [4.945, 30.725, 20.689], [7.237, 35.472, 20.684], [8.732, 33.062, 20.696], [5.815, 37.82, 20.644], [4.418, 40.174, 20.647], [4.154, 18.914, 20.61], [5.597, 42.55, 20.672], [7.969, 21.258, 20.468], [5.13, 25.989, 20.675], [6.574, 23.599, 20.6], [8.908, 28.385, 20.598], [7.538, 30.734, 20.466], [4.638, 35.43, 20.677], [6.118, 33.067, 20.609], [8.411, 37.805, 20.661], [7.004, 40.168, 20.661], [4.545, 17.51, 22.916], [5.964, 41.156, 22.916], [8.328, 19.875, 22.916], [5.491, 24.604, 22.916], [6.91, 22.239, 22.916], [4.072, 26.968, 22.916], [7.855, 29.333, 22.916], [5.018, 34.062, 22.916], [6.437, 31.697, 22.916], [8.801, 36.426, 22.916], [7.382, 38.791, 22.916], [5.727, 19.875, 22.916], [7.146, 17.51, 22.916], [4.308, 22.239, 22.916], [6.673, 26.968, 22.916], [8.092, 24.604, 22.916], [5.254, 29.333, 22.916], [9.038, 31.698, 22.916], [6.2, 36.427, 22.916], [7.619, 34.062, 22.916], [4.781, 38.791, 22.916], [8.565, 41.156, 22.916], [6.033, 18.44, 25.132], [7.452, 42.086, 25.132], [4.615, 20.805, 25.132], [6.979, 25.534, 25.132], [8.398, 23.17, 25.132], [5.56, 27.899, 25.132], [4.142, 30.263, 25.132], [6.506, 34.992, 25.132], [7.925, 32.628, 25.132], [5.088, 37.357, 25.132], [8.871, 39.721, 25.132], [8.634, 18.44, 25.132], [4.851, 42.086, 25.132], [7.216, 20.805, 25.132], [4.378, 25.534, 25.132], [5.797, 23.17, 25.132], [8.162, 27.899, 25.132], [6.743, 30.263, 25.132], [3.905, 34.992, 25.132], [5.324, 32.628, 25.132], [7.689, 37.357, 25.132], [6.27, 39.721, 25.132]]}, "run_times": ["search of a film's placings with PET-MAD (208 atoms): 312 s on 16 vCPUs (AMD EPYC).", "r²SCAN+rVV10 relaxation of a slab, 5 runs (88 to 208 atoms): 150 to 1,229 s each on 16 vCPUs (AMD EPYC, Intel Xeon).", "r²SCAN+rVV10 levels of a slab (208 atoms): 307 s on 16 vCPUs (AMD EPYC)."]}